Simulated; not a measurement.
{"molecule": "ReO3(OH)", "what": "The cross section and rate for the ionisation of hydroxotrioxorhenium by electrons, with its polarisability, in the gas", "formula": "HO4Re", "ligands": {"OH": "hydroxo"}, "about": "Each species is calculated as one molecule in vacuum, in its lowest form found. Molecules are chosen to fill series, and some have never been made.", "series": ["The ions of ReO3X, in the gas", "The ions of ReOₙ(OH), in the gas"], "method": {"structure": "The lowest form found of the neutral, a singlet, from starts that the learned potential OrbMol-v2 proposed. It was relaxed in ωB97X-D3(BJ), in PySCF.", "cross_section": "The binary-encounter-Bethe (BEB) model of Kim and Rudd (Phys. Rev. A 50, 3954), a formula with no fitted constant, on the binding and kinetic energies of Hartree–Fock orbitals from PySCF 2.15.1. Those are in def2-TZVP. The level with the largest share (98%) of the orbital that ωB97X-D3(BJ)'s ion lacks is moved to ωB97M-V's vertical ionisation energy, as is any that lies above that, and the others keep Hartree–Fock's energies, which are often too deep. The rates depend strongly on those levels, so they're rougher than the peak. It's the total over all the ions that a collision gives, but leaves out excitation followed by autoionisation. Orbitals of like energies are listed together. Atoms beyond Ne have that basis uncontracted, and SBKJC core potentials, after Huo and Kim (Chem. Phys. Lett. 319, 576). Ionisation from those cores is left out.", "on_G₀W₀'s_levels": "The same sum, on ωB97X-D3(BJ)'s orbitals in that basis, with their binding energies from PySCF's G₀W₀ (density-fitted, by analytic continuation), and with no level moved. Each estimates a band of the photoelectron spectrum, without spin–orbit coupling, though beyond about 20 eV a real band often breaks up into satellites. Levels that DFT puts deeper than 40 eV only keep DFT's energies, and are marked so. A level's make-up is Löwdin's, in the free atoms' orbitals.", "dipole_and_polarisability": "ωB97M-V without its VV10 term, in PySCF, with all electrons in x2c-TZVPPall and diffuse functions. The polarisability is the electronic part alone, from the dipole in small static fields."}, "checks_against_measurements": ["On 1 measured peak cross section of a transition metal's compound, BEB on Hartree–Fock's levels is off by 0.30 Å² (2.0%), but that is too few to judge. BEB on G₀W₀'s levels is off by 9.7%.", "The rates, and the cross sections away from the peak, aren't checked.", "On 23 measured first photoelectron bands of transition metals' compounds (mostly closed shells), G₀W₀ is off by a mean of 0.25 eV (2.6%) and at most 0.7 eV, which passes the limit of 5% that was set beforehand. Their deeper levels aren't checked.", "On 16 measured polarisabilities (of hydrides, halides, three metallocenes and OsO4), ωB97M-V is off by a mean of 0.31 Å³ (3.6%), which passes the limit of 6% that was set beforehand, as do its trends. It had no case like this one, so this counts as unchecked."], "doubts": ["Some of these results are doubtful; see the notes after them."], "vertical_ionisation_energy_eV": {"ωB97M-V": 12.05, "PBE0-D3(BJ)": 11.89, "r²SCAN-D4": 11.72, "B2GP-PLYP-D3(BJ)": 12.44, "CCSD(T)": 12.09}, "Hartree–Fock_orbitals_[binding_eV,kinetic_eV,electrons]": [[14.0, 63.0, 4, "moved to the ionisation energy"], [14.1, 61.8, 2], [14.5, 58.8, 2], [15.4, 62.8, 2], [16.1, 62.7, 2], [17.1, 59.3, 2], [18.3, 54.0, 4], [18.6, 57.2, 4], [21.4, 52.5, 2], [35.6, 81.3, 6], [38.1, 74.2, 2], [64.5, 53.3, 6], [107.2, 39.9, 2], [561.6, 794.6, 8]], "BEB_cross_section_Å²": {"15 eV": 0.382, "20 eV": 1.74, "30 eV": 4.6, "50 eV": 7.5, "70 eV": 8.6, "100 eV": 9.01, "200 eV": 7.97, "500 eV": 5.1, "1000 eV": 3.2}, "its_peak": {"eV": 101, "Å²": 9.01}, "BEB_rate_coefficient_for_Maxwellian_electrons_m³_per_s": {"kT = 2 eV": {"value": 5.7e-17, "with_the_methods'_highest_and_lowest_ionisation_energies": [4.9e-17, 6.7e-17]}, "kT = 3 eV": {"value": 7e-16, "with_the_methods'_highest_and_lowest_ionisation_energies": [6.3e-16, 7.6e-16]}, "kT = 5 eV": {"value": 6.4e-15, "with_the_methods'_highest_and_lowest_ionisation_energies": [6.1e-15, 6.7e-15]}, "kT = 10 eV": {"value": 4.4e-14, "with_the_methods'_highest_and_lowest_ionisation_energies": [4.3e-14, 4.5e-14]}}, "on_G₀W₀'s_levels": {"G₀W₀_levels_[binding_eV,kinetic_eV,electrons,make-up]": [[12.2, 65.9, 4, "98% O 2p"], [12.4, 64.9, 2, "97% O 2p"], [13.0, 62.3, 2, "95% O 2p"], [13.4, 64.3, 2, "96% O 2p"], [14.1, 64.7, 2, "88% O 2p"], [14.9, 60.1, 2, "72% O 2p"], [16.0, 55.6, 8, "57% O 2p, 36% Re 5d"], [19.3, 53.8, 2, "66% O 2p"], [29.7, 82.5, 6, "81% O 2s"], [32.6, 74.8, 2, "75% O 2s"], [57.3, 53.2, 6, "96% Re 5p", "DFT's"], [95.4, 40.4, 2, "96% Re 5s", "DFT's"], [524.7, 793.9, 8, "100% O 1s", "DFT's"]], "BEB_cross_section_Å²": {"15 eV": 0.619, "20 eV": 2.65, "30 eV": 5.91, "50 eV": 9.16, "70 eV": 10.3, "100 eV": 10.6, "200 eV": 9.24, "500 eV": 5.84, "1000 eV": 3.65}, "its_peak": {"eV": 96, "Å²": 10.6}, "BEB_rate_coefficient_for_Maxwellian_electrons_m³_per_s": {"kT = 2 eV": 8.7e-17, "kT = 3 eV": 1e-15, "kT = 5 eV": 9e-15, "kT = 10 eV": 5.8e-14}, "agreement": "Its first level, at 12.12 eV, is 1% above ωB97M-V's vertical ionisation energy. Its peak is 18% above that on Hartree–Fock's levels, and its rate at kT = 3 eV is 49% above theirs."}, "in_ωB97M-V": {"dipole_moment_D": 3.15, "mean_polarisability_Å³": 7.39}, "atoms_in_ωB97X-D3(BJ)_Å": "Re 0.000 0.000 0.000; O -0.319 -1.326 -0.998; O -1.430 0.876 0.208; O 0.589 -0.521 1.494; O 1.312 1.083 -0.768; H 1.184 1.488 -1.632", "notes_on_the_results": {"doubts": ["In the reference determinant of B2GP-PLYP-D3(BJ), ReO3(OH)⁺ at the neutral's structure is a mixture of spins (⟨S²⟩ is 0.97, against 0.75 for a pure doublet), which makes B2GP-PLYP-D3(BJ) less sure."]}, "run_times": ["ωB97X-D3(BJ) relaxations of a neutral species, with its vibrations, and its single points in four functionals and with spin–orbit coupling, and its ions at that structure, its Hartree–Fock orbitals and its dipole in small fields, in PySCF (6 atoms): 681 s on 4 vCPUs (AMD EPYC).", "ωB97X-D3(BJ) single points of a neutral and its cation, with the neutral's Hartree–Fock orbitals and G0W0 levels, in PySCF (6 atoms): 38 s on 4 vCPUs (AMD EPYC)."]}